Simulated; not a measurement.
{"formula": "Nb2FePdSn2", "space_group": "I-42d", "property": "infrared spectrum", "method": {"name": "r²SCAN, from the harmonic vibrations at Γ and the Born charges", "program": "dft", "known_error": "In our tests of r²SCAN on 200 measured infrared and Raman lines of 41 crystals, half of the frequencies were within 1.6% and nine in ten within 7%, soft ones worst, but no intensity was compared with a measurement."}, "notes": ["By symmetry, the optical modes are 2A1 + 4B1, seen in Raman spectra alone; 5B2 + 9E, seen in both Raman and infrared spectra; and 4A2, seen in neither.", "The lines are at their harmonic, transverse frequencies. Stability away from Γ wasn't calculated. Intensities are areas, averaged over directions and for a mole of the formula as it's written. A relative one has the largest as 100, and is null where symmetry forbids the line. Brackets give the direction of the field that is absorbed. Only the main shares of the kinetic energy are given.", "The values leave out spin–orbit coupling.", "The remaining notes are on the crystal's structure and ground state.", "r²SCAN puts the magnetic metals Cr, Fe and Co too low in energy beside many of their compounds, so one that has been made can seem unstable, most of all where that element is among its competing phases.", "In an intermetallic compound, boride, carbide or silicide of a transition metal, the gap in r²SCAN can be too wide as well as too narrow."], "structure": {"cell": {"a": 6.101, "c": 12.091}, "sites": [["Nb", "8d", 0.2289, 0.25, 0.125], ["Fe", "4a", 0, 0, 0], ["Pd", "4b", 0, 0, 0.5], ["Sn", "8d", 0.7554, 0.25, 0.125]], "relaxed_in": "r²SCAN", "starting_structure": "a calculated one from the Open Quantum Materials Database"}, "values": {"infrared_active_lines": 14, "strongest_line_cm-1": 266, "its_intensity_km_per_mol": 1948, "total_intensity_km_per_mol": 4981, "highest_polar_longitudinal_frequency_cm-1": 308, "lines": [{"frequency_cm-1": 96, "symmetry": "B2 (∥ c)", "relative_intensity": 4, "raman_active": true, "kinetic_energy": "Sn 61%, Nb 24%"}, {"frequency_cm-1": 100, "symmetry": "E (⊥ c)", "relative_intensity": 1, "raman_active": true, "kinetic_energy": "Sn 58%, Nb 22%"}, {"frequency_cm-1": 106, "symmetry": "A2", "relative_intensity": null, "raman_active": false, "kinetic_energy": "Sn 63%, Nb 37%"}, {"frequency_cm-1": 106, "symmetry": "B1", "relative_intensity": null, "raman_active": true, "kinetic_energy": "Sn 63%, Nb 21%"}, {"frequency_cm-1": 116, "symmetry": "A2", "relative_intensity": null, "raman_active": false, "kinetic_energy": "Sn 62%, Nb 38%"}, {"frequency_cm-1": 119, "symmetry": "A1", "relative_intensity": null, "raman_active": true, "kinetic_energy": "Sn 65%, Nb 35%"}, {"frequency_cm-1": 134, "symmetry": "E (⊥ c)", "relative_intensity": 0, "raman_active": true, "kinetic_energy": "Sn 69%, Pd 24%"}, {"frequency_cm-1": 162, "symmetry": "B2 (∥ c)", "relative_intensity": 8, "raman_active": true, "kinetic_energy": "Nb 54%, Pd 40%"}, {"frequency_cm-1": 168, "symmetry": "E (⊥ c)", "relative_intensity": 24, "raman_active": true, "kinetic_energy": "Nb 68%, Sn 15%"}, {"frequency_cm-1": 169, "symmetry": "B1", "relative_intensity": null, "raman_active": true, "kinetic_energy": "Pd 56%, Nb 40%"}, {"frequency_cm-1": 174, "symmetry": "E (⊥ c)", "relative_intensity": 8, "raman_active": true, "kinetic_energy": "Nb 51%, Pd 41%"}, {"frequency_cm-1": 194, "symmetry": "B2 (∥ c)", "relative_intensity": 2, "raman_active": true, "kinetic_energy": "Sn 50%, Nb 47%"}, {"frequency_cm-1": 197, "symmetry": "E (⊥ c)", "relative_intensity": 0, "raman_active": true, "kinetic_energy": "Nb 52%, Sn 39%"}, {"frequency_cm-1": 208, "symmetry": "E (⊥ c)", "relative_intensity": 6, "raman_active": true, "kinetic_energy": "Pd 55%, Sn 23%"}, {"frequency_cm-1": 222, "symmetry": "A2", "relative_intensity": null, "raman_active": false, "kinetic_energy": "Nb 64%, Sn 36%"}, {"frequency_cm-1": 230, "symmetry": "B2 (∥ c)", "relative_intensity": 35, "raman_active": true, "kinetic_energy": "Fe 58%, Sn 29%"}, {"frequency_cm-1": 232, "symmetry": "E (⊥ c)", "relative_intensity": 2, "raman_active": true, "kinetic_energy": "Nb 39%, Sn 35%, Pd 26%"}, {"frequency_cm-1": 236, "symmetry": "A2", "relative_intensity": null, "raman_active": false, "kinetic_energy": "Nb 60%, Sn 40%"}, {"frequency_cm-1": 237, "symmetry": "B1", "relative_intensity": null, "raman_active": true, "kinetic_energy": "Nb 39%, Sn 33%, Pd 27%"}, {"frequency_cm-1": 239, "symmetry": "B2 (∥ c)", "relative_intensity": 38, "raman_active": true, "kinetic_energy": "Nb 35%, Pd 28%, Fe 19%"}, {"frequency_cm-1": 239, "symmetry": "A1", "relative_intensity": null, "raman_active": true, "kinetic_energy": "Nb 65%, Sn 35%"}, {"frequency_cm-1": 244, "symmetry": "E (⊥ c)", "relative_intensity": 26, "raman_active": true, "kinetic_energy": "Fe 72%"}, {"frequency_cm-1": 266, "symmetry": "E (⊥ c)", "relative_intensity": 100, "raman_active": true, "kinetic_energy": "Fe 82%"}, {"frequency_cm-1": 267, "symmetry": "B1", "relative_intensity": null, "raman_active": true, "kinetic_energy": "Fe 91%"}]}, "ground_state": {"method": "r²SCAN", "program": "dft", "energy_above_hull_meV_per_atom": 48, "magnetic_order": "none"}, "notes_on_the_results": {"notes": ["The Born charges, as means over directions and each element's atoms, are 4.40 for Nb, −7.62 for Fe, −4.33 for Pd and 1.58 for Sn. A line's dipole needn't follow from the mean Born charges, since their principal values run from 3.14 to 5.86 for Nb."]}, "run_times": {"this_property": ["r²SCAN DFPT Γ-point phonons, permittivity and Born charges with their ground state (12 atoms, 5×5×5 k-mesh, 8×8×8 k-mesh for the density and further k-points of its own for the field's response): 3.0 min on 16 vCPUs (Intel Xeon)."]}}